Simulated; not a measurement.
{"formula": "SrMg2PtIn", "space_group": "I4mm", "property": "relaxed structure and formation energy", "method": {"name": "r²SCAN", "program": "our DFT code", "known_error": "On alloys and other crystals with few anions or none in our tests, it missed measured formation enthalpies by 0.05 eV per atom and volumes by 1.5% on average. Its competing phases and elements may have used any of our builds. Put on one zero, their energies agreed within 0.13 meV per atom in nine of ten, but about one magnetic run in fifty ended in another state."}, "notes": ["A learned potential took the relaxation's first steps, and DFT finished it. No distortion of lower symmetry was looked for, except any that an order of spins or orbitals brings, so the crystal may be unstable against one.", "The values with spin–orbit coupling rest on a further run, with no atom moved. All the others leave it out. In our tests on six compounds, our DFT code and VASP differed by 0.01 eV per atom on average in the coupling's effect on the formation energy.", "The hull is built from a list of measured and predicted phases of these elements, in the same method. Most of those were relaxed by a learned potential and then loosely by DFT, which in a few left the potential's cell as it was.", "In our tests the cohesive energies of 22 transition metals missed by 0.4 eV per atom on average, and a compound carries its elements' errors in proportion.", "The states at the Fermi level are averaged over about 0.1 eV.", "Our list of phases has no other structure of this formula, so none was compared."], "values": {"formation_energy_eV_per_atom": -0.592, "energy_above_hull_meV_per_atom": 81, "cohesive_energy_eV_per_atom": 3.25, "band_gap_eV": 0.0, "states_at_fermi_level_per_eV_per_atom": 0.52, "unenhanced_sommerfeld_coefficient_mJ_per_K2_per_mol_of_atoms": 1.24, "density_g_per_cm3": 5.99, "volume_Å3_per_atom": 24.75, "magnetic_order": "none", "formation_energy_with_spin_orbit_eV_per_atom": -0.577, "band_gap_with_spin_orbit_eV": 0.0, "states_at_fermi_level_with_spin_orbit_per_eV_per_atom": 0.52, "dimensions_of_bonding": 3, "is_polar": true, "nearest_neighbours_Å": {"Mg–Pt": 2.7, "Pt–In": 2.71, "Sr–Pt": 3.39}, "neighbours": {"Sr": "4 Pt at 3.39 Å, 4 In at 3.45 Å and 8 Mg (4 at 3.58 and 4 at 4.12 Å)", "Mg": "2 Pt at 2.70 Å (111° apart), 2 In at 3.01 Å, 4 Mg at 3.14 Å and 4 Sr (2 at 3.58 and 2 at 4.12 Å)", "Pt": "4 Mg at 2.70 Å, 1 In at 2.71 Å and 4 Sr at 3.39 Å", "In": "1 Pt at 2.71 Å, 4 Mg at 3.01 Å and 4 Sr at 3.45 Å"}, "lowest_mixture_of_other_formulas": [{"formula": "Sr2Mg12Pt7", "space_group": "P-6", "share_of_atoms": 0.467, "formation_energy_eV_per_atom": -0.76, "structure_is_from": "Alexandria"}, {"formula": "SrIn", "space_group": "Fdd2", "share_of_atoms": 0.222, "formation_energy_eV_per_atom": -0.564, "structure_is_from": "the Materials Project"}, {"formula": "Mg3Pt", "space_group": "P6_3cm", "share_of_atoms": 0.178, "formation_energy_eV_per_atom": -0.62, "structure_is_from": "the Materials Project"}, {"formula": "SrIn2", "space_group": "P6_3/mmc", "share_of_atoms": 0.133, "formation_energy_eV_per_atom": -0.621, "structure_is_from": "the Materials Project"}], "energy_above_that_mixture_meV_per_atom": 81}, "structure": {"cell": {"a": 4.439, "c": 12.564}, "sites": [["Sr", "2a", 0, 0, 0], ["Mg", "4b", 0, 0.5, 0.2238], ["Pt", "2a", 0, 0, 0.6019], ["In", "2a", 0, 0, 0.3858]], "relaxed_in": "r²SCAN", "before_relaxation": {"source": "a calculated one from the Open Quantum Materials Database", "space_group": "I4mm", "cell": {"a": 4.429, "c": 12.66}, "sites": [["Sr", "2a", 0, 0, 0], ["Mg", "4b", 0, 0.5, 0.224], ["Pt", "2a", 0, 0, 0.6012], ["In", "2a", 0, 0, 0.3848]]}}, "notes_on_the_results": {"notes": ["The formation energy is relative to fcc Sr (ferromagnetic in r²SCAN, unlike the real metal; the moments lower that metal by about 8 meV per Sr atom), hcp Mg, fcc Pt and tetragonal In.", "No moments survive from a start with parallel spins. The first, coarse run had moments, which died in the relaxation."]}, "run_times": {"relaxation_and_ground_state": ["The learned potential PET-MAD, first guess at the structure, which DFT may not use (5 atoms): 18 s on 4 vCPUs (AMD EPYC).", "Our DFT code, r²SCAN single point, 4 runs (5 atoms): from 7 s (75 k-points, spin-polarised) to 11 s (256 k-points, spin-polarised, light settings) on 4 vCPUs, summing to 37 s.", "Our DFT code, r²SCAN relaxation (5 atoms, 288 k-points, spin-polarised, 5 steps): 18 s on 4 vCPUs (AMD EPYC).", "Our DFT code, r²SCAN single point with band energies (5 atoms, 400 k-points, bands at 174 k-points): 32 s on 4 vCPUs (Intel Xeon).", "Our DFT code, r²SCAN single point with density of states (5 atoms, 147 k-points, 1,176-point k-mesh for the density of states): 20 s on 4 vCPUs (Intel Xeon).", "Our DFT code, r²SCAN+SOC single point with density of states (5 atoms, 147 k-points, 1,176-point k-mesh for the density of states): 12 s on 16 vCPUs (AMD EPYC).", "Together these used 12 vCPU-minutes."]}}